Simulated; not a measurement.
{"formula": "PtO2", "space_group": "Pnnm", "property": "quasiparticle band gap", "method": {"name": "G₀W₀ from r²SCAN with the DFT code's correction for the incomplete basis, without phonons or spin–orbit coupling, but for the values that name the coupling", "program": "The DFT code, with the basis correction from", "known_error": "In our tests on 13 compounds of Ru, Pd, Os, Ir or Pt, G₀W₀ from r²SCAN with the basis correction and the self-energy's diagonal alone missed 8 measured band gaps by 0.1 eV on average (by 13% in the median) and by 0.3 at worst, and was too wide in 5 and too narrow in 3. It lay from 0.12 eV below to 0.54 eV above the 5 measured optical gaps, which excitons can lower, and differed from them by 10% in the median. Spin–orbit coupling was included in those tests. No compound in those tests contains O, or has a measured gap over 2 eV, so the error may be larger here."}, "notes": ["For the gap with spin–orbit coupling, each band edge is moved as the coupling moves it in r²SCAN.", "Coordinates of k are in the reciprocal axes of the conventional cell.", "The remaining notes are on the crystal's structure and ground state.", "The measured crystal that matches it was made under high pressure, and may be only metastable at normal pressure."], "caution": "Some of these results are doubtful; see the notes after them.", "values": {"band_gap_eV": 1.5, "gap_type": "indirect", "valence_top_at": "zone-boundary point k = (0, 0, 0.5)", "conduction_bottom_at": "zone-boundary point k = (0.5, 0, 0.5)", "least_direct_gap_eV": 1.69, "least_direct_gap_at": "near k = (0, 0.21, 0)", "numerical_error_eV": 0.25, "quasiparticle_weight_at_valence_top": 0.72, "quasiparticle_weight_at_conduction_bottom": 0.73, "gap_between_the_same_states_in_r²SCAN_eV": 0.91, "gap_between_the_same_states_with_bare_exchange_eV": 8.8, "band_gap_with_spin_orbit_eV": 1.44, "valence_top_with_spin_orbit_at": "near k = (0, 0.21, 0)", "least_direct_gap_with_spin_orbit_eV": 1.65}, "measured": ["Measured on PtO2 (P-3m1): band gap 1.8 eV (nanostructure, quoted from Jin et al.)."], "structure": {"cell": {"a": 4.53, "b": 4.51, "c": 3.147}, "sites": [["Pt", "2a", 0, 0, 0], ["O", "4g", 0.2621, 0.3578, 0]], "relaxed_in": "r²SCAN", "starting_structure": "a measured one from the Crystallography Open Database"}, "ground_state": {"method": "r²SCAN", "program": "dft", "energy_above_hull_meV_per_atom": 0, "band_gap_eV": 0.83, "band_gap_with_spin_orbit_eV": 0.82, "magnetic_order": "none"}, "notes_on_the_results": {"notes": ["In r²SCAN the valence-band top is at a point near k = (0, 0.25, 0), where G₀W₀'s band is too near its own top to tell which is higher.", "In r²SCAN, G₀W₀'s two edge states lie 0.07 eV farther apart than r²SCAN's own band edges.", "On 256 k-points, with the screening and the empty bands cut off at 100 eV, G₀W₀'s gap is an unconverged 1.47 eV between the final edge states. Extrapolating the mesh, from 128 and 256 points, changes that by 0.00 eV. The DFT code's own correction for the incomplete basis, taken from two further runs on that finer mesh, one without it and one with it and with the program's own choice of bands and screening cutoff, changes it by +0.02 eV. The numerical error is about ±0.25 eV, mostly from the basis. The basis's share of that error isn't measured for this crystal, but is taken as 40% of the correction, and at least 0.25 eV.", "The compact d levels of Pt converge very slowly with the basis in GW, so where they form a band edge, the gap rests on the DFT code's correction for that basis, and may be off by a few tenths of an eV. Its accuracy isn't established for Pt, where the error may be larger.", "Spin–orbit coupling changes r²SCAN's gap by under 0.02 eV.", "As is usual, this G₀W₀ takes only the self-energy's diagonal, and linearises the quasiparticle equation. The weights Z are from the runs without the basis correction.", "The DFT code gives the quasiparticle levels and their correction for the basis, and our own scripts extrapolate them in k-points and interpolate them onto a denser mesh of k-points."]}, "run_times": {"this_property": ["G₀W₀@r²SCAN quasiparticle energies with their ground state (6 atoms, 128 k-points, 176 bands, 100 eV screening cutoff): 27 s on 4 vCPUs (AMD EPYC).", "G₀W₀@r²SCAN quasiparticle energies with their ground state (6 atoms, 256 k-points, 176 bands, 100 eV screening cutoff): 21 s on 16 vCPUs (AMD EPYC).", "r²SCAN single point with band energies, 2 runs (6 atoms, 350 k-points): 6 s (bands at 1 k-point) and 8 s (bands at 56 k-points) on 4 vCPUs (AMD EPYC).", "G₀W₀@r²SCAN quasiparticle energies without the basis correction, with their ground state (6 atoms, 256 k-points, 176 bands, 100 eV screening cutoff): 3.8 min on 4 vCPUs (Intel Xeon).", "G₀W₀@r²SCAN quasiparticle energies with the basis correction, with their ground state (6 atoms, 256 k-points, 135 bands, 100 eV screening cutoff): 3.6 min on 4 vCPUs (Intel Xeon).", "r²SCAN+SOC single point with band energies (6 atoms, 240 k-points, with a search for the band edges over many further k-points): 8 s on 16 vCPUs (AMD EPYC).", "Together these used 40 vCPU-minutes."]}}